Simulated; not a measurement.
{"formula": "Hg2SnSiP4", "space_group": "I-4", "property": "surface energy and band edges", "of": {"face": "(0 0 1)", "terminations": ["half a plane of P, with HgSi at 1.29 Å beneath it as cut", "half a plane of P, with HgSn at 1.49 Å beneath it as cut"]}, "method": {"name": "r²SCAN on a slab, with HSE06 for the band edges that are marked so", "program": "dft", "known_error": "In our tests on ten faces, ionisation energies were on average 0.4 eV off in HSE06 and 0.8 in r²SCAN, and up to 1.1 and 1.7 too low (MgO), and seven faces' affinities 0.3 and 0.4 eV off on average, and up to 0.9 and 1.2; the surface energy is untested."}, "notes": ["The cut leaves half of one plane on each side, and a face that ends in a whole plane can have very different values.", "The cut breaks 6.0 Hg–P (2.55 to 2.58 Å), 3.0 Si–P (2.26 Å) and 3.0 Sn–P (2.52 Å) bonds per nm², for the two new faces together.", "The slab's two sides differ, so its energy and stress are their means, and any pair of numbers is in the order of the terminations.", "The slab is bare and stoichiometric. A learned potential (PET-OMat) chose its cut and starting positions, from which r²SCAN relaxed it, with its middle held. A reconstruction may have been missed.", "The values leave out spin–orbit coupling."], "caution": "Some of these results are doubtful; see the notes after them.", "values": {"mean_surface_energy_J_per_m2": 0.76, "ionisation_energy_eV": [5.48, 5.23], "electron_affinity_eV": [4.7, 4.45], "ionisation_energy_hse06_eV": [5.7, 5.44], "electron_affinity_hse06_eV": [4.53, 4.27], "mean_tensile_surface_stress_averaged_over_directions_N_per_m": 1.2, "outer_atoms_move_out_from_slab_middle_A": [{"P": 0.12}, {"P": 0.06}]}, "structure": {"cell": {"a": 5.782, "c": 11.119}, "sites": [["Hg", "2a", 0, 0, 0], ["Hg", "2c", 0, 0.5, 0.25], ["Sn", "2b", 0, 0, 0.5], ["Si", "2d", 0, 0.5, 0.75], ["P", "8g", 0.225, 0.2711, 0.6338]], "relaxed_in": "r²SCAN", "starting_structure": "a calculated one from the Open Quantum Materials Database", "slab": {"atoms": 64, "thickness_A": 22.2, "surface_cell": {"a": 5.78, "b": 11.56, "gamma": 90.0}}}, "ground_state": {"method": "r²SCAN", "program": "dft", "energy_above_hull_meV_per_atom": 16, "magnetic_order": "none"}, "notes_on_the_results": {"notes": ["Relaxing forms new P–P bonds of 2.21 Å.", "It moves Sn atoms by up to 1.1 Å, so the values are of a face that has rearranged, and may no longer end as it was cut.", "Another cut of this face, which the learned potential puts about as low or lower, wasn't calculated to the end or failed a check.", "The remaining notes are on the crystal's structure and ground state.", "Without spin–orbit coupling, a narrow gap in r²SCAN of a compound of Sb, Te, Hg or Tl can be too wide as well as too narrow."]}, "run_times": {"this_property": ["The learned potential PET-OMat, first guess at the structure, which DFT may not use (8 atoms): 9 s on 4 vCPUs (AMD EPYC).", "The learned potential PET-OMat, screening and relaxations of candidate slabs, 4 runs (at most 128 atoms): from 65 s (1 face) to 5.5 min (14 faces) on 16 vCPUs (AMD EPYC), summing to 9.5 min.", "r²SCAN single point, 32 runs: from 17 s (16 atoms, 105 k-points) to 5.5 min (112 atoms, 24 k-points, cell with vacuum) on 16 vCPUs (AMD EPYC), summing to 37 min.", "r²SCAN single point, 5 runs: from 14 s (8 atoms, 225 k-points) to 29 s (8 atoms, 210 k-points) on 4 vCPUs (AMD EPYC), summing to 1.9 min.", "r²SCAN relaxation in a fixed cell, 8 runs (cell with vacuum): from 29 s (24 atoms, 16 k-points, 6 steps) to 2.6 min (80 atoms, 6 k-points, 12 steps) on 16 vCPUs (AMD EPYC), summing to 12 min.", "r²SCAN single point with band energies, 4 runs (cell with vacuum): from 73 s (40 atoms, 25 k-points, bands at 20 k-points) to 2.4 min (80 atoms, 12 k-points, bands at 14 k-points) on 16 vCPUs (AMD EPYC), summing to 8.0 min.", "r²SCAN single point with band energies, 2 runs (8 atoms, bands at 1 k-point): 8 s (75 k-points) and 9 s (5×5×5 k-mesh) on 4 vCPUs (AMD EPYC).", "HSE06 single point with band energies (8 atoms, 75 k-points, bands at 2 k-points): 27 s on 16 vCPUs (AMD EPYC).", "HSE06 single point, 3 runs (cell with vacuum): from 54 s (24 atoms, 9 k-points) to 3.2 min (48 atoms, 6 k-points) on 16 vCPUs (AMD EPYC), summing to 6.3 min.", "Together these used 20 vCPU-hours.", "These runs were for 8 cuts of its faces together."]}}